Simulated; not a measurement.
{"subject": "Diffusion of one Sn adatom on bare AlN(10-10)", "series": ["Adatoms on bare AlN(10-10), in which the adatom changes", "Sn adatoms on bare faces of compounds and semiconductors, in which the substrate changes"], "substrate": "The cell has Al₄₈N₄₈ and one adatom, in 10.56 × 9.95 Å at 118°, and is 24.4 Å high. The slab was cut from the bulk crystal, with 4 bilayers and a bare, relaxed back. The lowest 2 are held. Its lattice constants are r²SCAN+rVV10's. The clean slab was relaxed in each semilocal method, also from one random shake, which found nothing lower by over 0.02 eV.", "method": {"r²SCAN+rVV10": "Plane-wave PAW in the DFT code, with a cutoff of 510 eV (the middle of a smooth one), 2 × 2 k-points centred on Γ, Gaussian smearing of 0.01 eV extrapolated to zero, and a dipole correction. Spin is collinear, with a free moment. Each site and saddle is converged to 0.03 eV/Å on DFT's own forces, and each saddle's DFT curvature along its path is negative or nearly zero, unless a doubt says otherwise. Forces had an SCF tolerance of 1e-6 eV an atom, which is looser than the default. Each energy had the default, and the program's search for lower electronic states.", "rev-vdW-DF2": "Converged in the same way in the same cell, with a cutoff of 510 eV. Its points began at r²SCAN+rVV10's, and it had no search of its own for other sites or paths.", "PBEsol": "Converged in the same way in the same cell, with a cutoff of 510 eV. Its points began at r²SCAN+rVV10's, and it had no search of its own for other sites or paths.", "HSE06+D3(BJ)": "Single points on r²SCAN+rVV10's structures, at 510 eV, with the search for lower electronic states. D3 has its published weights, under which its coefficients can jump along a path, so the barriers are HSE06's without it. Only each route's highest saddle was repeated.", "search": "The learned potential PET-MAD-S v1.6.0 and then PET-OMat-S v1.0.0, corrected to this case's 37 r²SCAN+rVV10 points, proposed the structures. From 14 unlike places it found 2 sites and traced 4 paths between sites. Exchange with the surface's atoms isn't covered. Every energy here is DFT's, but which sites a saddle joins, and the stability of each point in other directions, rest on that corrected potential. Routes that stop at a minimum beneath the surface weren't sought.", "left_out": "The energies have no zero-point or thermal part, and no spin–orbit coupling. The cell is neutral, and the surface has no defects but those named."}, "known_errors": ["Against 87 measured barriers on flat faces, mostly of metals, r²SCAN+rVV10's median error is 26% (0.08 eV), more often too high than too low, which misses our mark of 20%. Between cases that share an adatom or a substrate and differ by over 0.1 eV, it has the right order in 169 of 186 pairs, with a mean error of 47% of the mean difference. The measurements have errors too, and those of different laboratories sometimes differ severalfold. Only 9 of them aren't on metals (Ge(001), Si(001), TiO2(110), graphene), and there the median error is 31% (0.09 eV), or 26% in PBEsol.", "Against 26 measured adsorption energies of metal atoms, nearly all on metals, r²SCAN+rVV10's median error is 26% (0.53 eV; always guessing the measured median gives 15%), and it binds too strongly in 21. That misses our mark of 10%.", "A harder search from other starts, begun on another potential, was made for 19 random cases of this sort (4 slower ones, on the less symmetric faces above all, had not ended, and may do worse). It changed 1 of 18 barriers by over 0.03 eV (+0.12 eV), and 3 more had a value in only one of the searches. Rearranged structures are only met by chance, and it met one over 0.1 eV below the usual search's lowest in 4 of those cases. In one its lowest site was 0.1 eV (3%) lower.", "Thicker or wider slabs of this sort weren't tried with an adatom."], "meanings": "An adsorption energy is from the clean slab and the free atom, and is negative where the atom binds. A barrier for hopping is the highest saddle on the lowest route that was found from the adatom's lowest site to a copy of it, less that site's energy. A structure counts as rearranged, and not as a site, if an atom of the slab has left its place, or if the adatom lies over 2 Å below where it would touch the slab from above (by covalent radii).", "doubts": ["Some of these results are doubtful; see the notes after them."], "energies_eV": {"barrier for hopping, in the easiest direction": {"r²SCAN+rVV10": 0.272, "rev-vdW-DF2": 0.245, "PBEsol": 0.317, "HSE06": 0.276}, "barrier for hopping, in any other direction": {"r²SCAN+rVV10": 1.401, "rev-vdW-DF2": 1.422, "PBEsol": 1.558, "HSE06": 1.407}, "adsorption energy": {"r²SCAN+rVV10": -2.847, "rev-vdW-DF2": -2.845, "PBEsol": -3.002, "HSE06+D3(BJ)": -2.915}}, "agreement_between_methods": ["The barrier for hopping spans 0.072 eV among these 4 methods, or 26% of their mean size.", "The adsorption energy spans 0.157 eV among these 4 methods, or 5% of their mean size.", "They agree on the sign of each energy that more than one of them gives."], "rates_per_second": {"about": "At 25, 100, 250 and 400 °C, for crossing one copy of that saddle from the site that its barrier counts from, by transition-state theory with no tunnelling or recrossing. Every method takes r²SCAN+rVV10's prefactors, which treat the adatom alone, on a held slab, as a quantum harmonic oscillator. The prefactors haven't been checked against measurements, and an error of 0.1 eV in a barrier changes a rate 49-fold at 25 °C and 5.6-fold at 400 °C.", "hopping, in the easiest direction": {"prefactor": "3.3e12, 3.3e12, 3.3e12, 3.3e12 (from vibrations of 2.1, 2.5 and 4.6 THz at the site, and 1.5 and 4.9 THz across the saddle)", "r²SCAN+rVV10": "8.3e7, 6.9e8, 7.8e9, 3.0e10", "rev-vdW-DF2": "2.4e8, 1.6e9, 1.4e10, 4.8e10", "PBEsol": "1.4e7, 1.7e8, 2.9e9, 1.4e10", "HSE06": "7.1e7, 6.1e8, 7.2e9, 2.8e10", "fastest_over_slowest": "16, 9.4, 4.9, 3.5"}, "hopping, in any other direction": {"prefactor": "7.5e12, 7.5e12, 7.4e12, 7.4e12 (from vibrations of 2.1, 2.5 and 4.6 THz at the site, and 1.2 and 2.8 THz across the saddle)", "r²SCAN+rVV10": "1.6e-11, 8.9e-7, 2.4e-1, 2.4e2", "rev-vdW-DF2": "6.9e-12, 4.7e-7, 1.5e-1, 1.7e2", "PBEsol": "3.5e-14, 6.8e-9, 7.3e-3, 1.6e1", "HSE06": "1.2e-11, 7.4e-7, 2.1e-1, 2.2e2", "fastest_over_slowest": "4.5e2, 1.3e2, 33, 15"}}, "routes_in_r²SCAN+rVV10": {"barrier for hopping, in the easiest direction": "The route runs along [1-210]. On the corrected potential the route has 2 moves, of 1.8 and 1.9 Å, and advances by (2.7, 1.5) Å.", "barrier for hopping, in any other direction": "The route runs across [1-210]. On the corrected potential the route has 2 moves, of 1.8 and 4.3 Å, and advances by (-2.3, 4.4) Å."}, "sites_and_saddles_in_r²SCAN+rVV10": {"lowest site": {"nearest_neighbours_A": "2 N at 2.37, 1 Al at 2.87, 1 Al at 2.96, 1 Al at 2.97", "height_over_the_clean_slab's_outermost_atom_A": 1.84, "most_displaced_atom_of_the_slab": "Al, by 0.22 Å", "adatom's_Bader_charge_e": 0.22, "adatom's_Hirshfeld_moment_muB": 0.0, "highest_filled_and_lowest_empty_level_at_the_sampled_k_points_from_the_vacuum_eV": {"r²SCAN+rVV10": [-4.46, -3.01], "HSE06+D3(BJ)": [-4.6, -2.76]}, "atoms_around_the_adatom_A": "Sn 0.00 0.00 0.00; N -1.32 -0.65 -1.86; N 1.28 0.74 -1.86; Al -0.31 0.59 -2.79; Al -0.44 -2.26 -1.87; Al 2.12 -0.89 -1.87; N 1.16 -2.17 -2.79; N -1.20 2.25 -2.72; Al -3.02 -0.89 -2.58; Al 2.43 2.02 -2.58; Al -2.90 2.17 -2.01; Al -0.19 3.62 -2.01"}, "saddle of the hop in the easiest direction": {"energy_over_the_lowest_site_eV": 0.272, "nearest_neighbours_A": "1 N at 2.15, 1 Al at 3.05, 1 Al at 3.09", "height_over_the_clean_slab's_outermost_atom_A": 1.9, "most_displaced_atom_of_the_slab": "Al, by 0.27 Å", "adatom's_Bader_charge_e": 0.23, "adatom's_Hirshfeld_moment_muB": 0.0, "highest_filled_and_lowest_empty_level_at_the_sampled_k_points_from_the_vacuum_eV": {"r²SCAN+rVV10": [-4.55, -3.34], "HSE06+D3(BJ)": [-4.7, -3.01]}, "adatom's_rough_share_of_the_motion_along_the_path": 0.89, "atoms_around_the_adatom_A": "Sn 0.00 0.00 0.00; N -0.03 -0.58 -2.07; Al 0.83 -2.18 -1.96; Al 1.07 0.72 -2.81; Al -1.50 2.19 -1.85; Al -1.74 -0.79 -2.76; N 2.65 0.86 -1.89; N 0.16 2.35 -2.77; N -2.57 0.89 -2.73; N -2.76 -2.03 -1.90; Al 3.51 -0.68 -2.08"}, "saddle of the hop in another direction": {"energy_over_the_lowest_site_eV": 1.401, "nearest_neighbours_A": "2 Al at 2.92", "height_over_the_clean_slab's_outermost_atom_A": 2.33, "most_displaced_atom_of_the_slab": "Al, by 0.10 Å", "adatom's_Bader_charge_e": -0.03, "adatom's_Hirshfeld_moment_muB": 1.24, "cell's_moment_muB": 2.0, "highest_filled_and_lowest_empty_level_at_the_sampled_k_points_from_the_vacuum_eV": {"r²SCAN+rVV10": [-4.8, -3.65], "HSE06+D3(BJ)": [-5.05, -3.36]}, "adatom's_rough_share_of_the_motion_along_the_path": 0.95, "atoms_around_the_adatom_A": "Sn 0.00 0.00 0.00; Al -1.57 -0.31 -2.45; Al 1.13 1.13 -2.45; N 0.11 -0.20 -3.25; N -2.42 1.26 -2.33; N 0.30 2.71 -2.33; Al 1.00 -1.87 -3.13; N -0.09 -3.11 -2.31; N 2.63 -1.66 -2.31"}, "other site 1": {"energy_over_the_lowest_site_eV": 0.224, "nearest_neighbours_A": "1 N at 2.21, 1 Al at 2.92, 2 Al at 3.26", "height_over_the_clean_slab's_outermost_atom_A": 2.0, "most_displaced_atom_of_the_slab": "Al, by 0.31 Å", "adatom's_Bader_charge_e": 0.09, "adatom's_Hirshfeld_moment_muB": 0.0, "highest_filled_and_lowest_empty_level_at_the_sampled_k_points_from_the_vacuum_eV": {"r²SCAN+rVV10": [-4.54, -3.37]}, "atoms_around_the_adatom_A": "Sn 0.00 0.00 0.00; N 0.45 -0.84 -2.00; Al -1.05 1.96 -1.89; Al 1.54 0.47 -2.83; Al -1.25 -1.03 -2.83; Al 1.29 -2.43 -2.18; N 0.62 2.10 -2.85; N -2.09 0.65 -2.85; N 3.16 0.63 -1.99; N -2.28 -2.28 -1.99"}}, "clean_surface": {"band_edges_on_a_Γ_centred_2x2_mesh_from_the_vacuum_eV": {"r²SCAN+rVV10": [-5.83, -2.68], "HSE06+D3(BJ)": [-6.3, -2.43]}, "the_same_at_the_k_points_of_the_adatom's_runs,_which_can_miss_the_edges": {"r²SCAN+rVV10": [-5.83, -2.68], "HSE06+D3(BJ)": [-6.3, -2.43]}}, "free_atom": {"moment_muB": {"r²SCAN+rVV10": 2.0, "rev-vdW-DF2": 2.0, "PBEsol": 2.0, "HSE06+D3(BJ)": 2.0}, "has_fractional_occupations_in": ["rev-vdW-DF2", "PBEsol"]}, "notes_on_the_results": {"doubts": ["In r²SCAN+rVV10, rev-vdW-DF2, PBEsol and HSE06+D3(BJ) the spin differs between a site and its saddle. The barrier assumes that it changes freely, and a crossing of the two states elsewhere on the path could lie higher."]}, "run_times": ["r²SCAN+rVV10 relaxation of a clean slab (96 atoms): 56 s on 16 vCPUs (AMD EPYC).", "search for sites and paths on the learned potential PET-MAD-S v1.6.0 (97 atoms): 165 s on 8 vCPUs (AMD EPYC).", "r²SCAN+rVV10 single points that steer the search in the DFT code, 8 runs (97 atoms): 64 to 408 s each on 16 vCPUs (AMD EPYC, AMD EPYC 9755, Intel Xeon).", "search for sites and paths on the learned potential PET-OMat-S v1.0.0, corrected to the DFT points so far, 3 runs (97 atoms): 183 to 380 s each on 8 vCPUs (AMD EPYC, Intel Xeon).", "r²SCAN+rVV10 points that settle a minimum, and its search for lower states, in the DFT code, 2 runs (97 atoms): 218 to 275 s each on 16 vCPUs (AMD EPYC).", "r²SCAN+rVV10 points that settle a saddle, and its search for lower states, in the DFT code, 2 runs (97 atoms): 248 to 837 s each on 16 vCPUs (AMD EPYC, Intel Xeon).", "r²SCAN+rVV10 single point of a clean slab, with the search for lower states, in the DFT code (96 atoms): 42 s on 16 vCPUs (AMD EPYC).", "r²SCAN+rVV10 states of a free atom in the DFT code (1 atoms): 259 s on 8 vCPUs (AMD EPYC).", "r²SCAN+rVV10 single point of a clean slab, for its band edges, in the DFT code (96 atoms): 10 s on one H200.", "r²SCAN+rVV10 single points for the adatom's vibrations in the DFT code, 3 runs (97 atoms): 75 to 248 s each on 16 vCPUs (AMD EPYC 9755, Intel Xeon, Intel Xeon 6975P-C).", "rev-vdW-DF2 relaxation of a clean slab, 2 runs (96 atoms): 24 to 69 s each on 16 vCPUs (AMD EPYC).", "rev-vdW-DF2 single point of a clean slab, with the search for lower states, in the DFT code (96 atoms): 47 s on 16 vCPUs (AMD EPYC).", "rev-vdW-DF2 states of a free atom in the DFT code (1 atoms): 86 s on 8 vCPUs (AMD EPYC).", "rev-vdW-DF2 points that settle a minimum, and its search for lower states, in the DFT code, 2 runs (97 atoms): 192 to 331 s each on 16 vCPUs (Intel Xeon).", "rev-vdW-DF2 points that settle a saddle, and its search for lower states, in the DFT code, 2 runs (97 atoms): 351 to 1,452 s each on 16 vCPUs (Intel Xeon).", "PBEsol relaxation of a clean slab, 2 runs (96 atoms): 17 to 50 s each on 16 vCPUs (AMD EPYC).", "PBEsol single point of a clean slab, with the search for lower states, in the DFT code (96 atoms): 44 s on 16 vCPUs (AMD EPYC).", "PBEsol states of a free atom in the DFT code (1 atoms): 78 s on 8 vCPUs (AMD EPYC).", "PBEsol points that settle a minimum, and its search for lower states, in the DFT code, 2 runs (97 atoms): 106 to 150 s each on 16 vCPUs (AMD EPYC, Intel Xeon).", "PBEsol points that settle a saddle, and its search for lower states, in the DFT code, 2 runs (97 atoms): 131 to 437 s each on 16 vCPUs (AMD EPYC, Intel Xeon).", "HSE06+D3(BJ) single point of a clean slab, with the search for lower states, in the DFT code (96 atoms): 28 s on one H100.", "HSE06+D3(BJ) states of a free atom in the DFT code (1 atoms): 126 s on 8 vCPUs (AMD EPYC).", "HSE06+D3(BJ) single point of a clean slab, for its band edges, in the DFT code (96 atoms): 8 s on one H100.", "HSE06+D3(BJ) single points, with the search for lower states, in the DFT code (97 atoms): 69 s on one H100."]}